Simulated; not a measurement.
{"formula": "AgNO2", "space_group": "Imm2", "property": "infrared spectrum", "method": {"name": "r²SCAN+rVV10, from the harmonic vibrations at Γ and the Born charges, with the response to a field in r²SCAN", "program": "dft", "known_error": "In our tests of r²SCAN on 200 measured infrared and Raman lines of 41 crystals, half of the frequencies were within 1.6% and nine in ten within 7%, soft ones worst, but no intensity was compared with a measurement."}, "notes": ["Only a few kinds of bond are examined in naming a mode's motion, so it may also stretch others.", "The lines are at their harmonic, transverse frequencies. Stability away from Γ wasn't calculated. Intensities are areas, averaged over directions and for a mole of the formula as it's written. A relative one has the largest as 100, and is null where symmetry forbids the line. Brackets give the direction of the field that is absorbed. Only the main shares of the kinetic energy are given.", "The remaining notes are on the crystal's structure and ground state.", "r²SCAN+rVV10 puts Cu's and Ag's filled d levels too high, so such a compound's gap is typically 0.8 to 1.5 eV too narrow, and can close."], "caution": "Some of these results are doubtful; see the notes after them.", "structure": {"cell": {"a": 3.159, "b": 6.336, "c": 5.115}, "sites": [["Ag", "2a", 0, 0, 0], ["N", "2a", 0, 0, 0.4414], ["O", "4d", 0, 0.1662, 0.5738]], "relaxed_in": "r²SCAN+rVV10", "starting_structure": "a measured one from the Crystallography Open Database"}, "values": {"infrared_active_lines": 8, "strongest_line_cm-1": 1240, "its_intensity_km_per_mol": 1487, "total_intensity_km_per_mol": 1705, "highest_polar_longitudinal_frequency_cm-1": 1350, "lines": [{"frequency_cm-1": 29, "symmetry": "B1 (∥ a)", "relative_intensity": 2, "raman_active": true, "kinetic_energy": "O 38%, N 33%, Ag 29%", "motion": "shifts NO₂ groups"}, {"frequency_cm-1": 117, "symmetry": "B2 (∥ b)", "relative_intensity": 3, "raman_active": true, "kinetic_energy": "O 48%, Ag 30%, N 23%", "motion": "shifts NO₂ groups"}, {"frequency_cm-1": 123, "symmetry": "A2", "relative_intensity": null, "raman_active": true, "kinetic_energy": "O 100%", "motion": "turns NO₂ groups"}, {"frequency_cm-1": 204, "symmetry": "B2 (∥ b)", "relative_intensity": 0, "raman_active": true, "kinetic_energy": "O 95%", "motion": "turns NO₂ groups"}, {"frequency_cm-1": 261, "symmetry": "A1 (∥ c)", "relative_intensity": 3, "raman_active": true, "kinetic_energy": "O 52%, Ag 30%, N 18%", "motion": "shifts NO₂ groups"}, {"frequency_cm-1": 326, "symmetry": "B1 (∥ a)", "relative_intensity": 0, "raman_active": true, "kinetic_energy": "N 58%, O 41%", "motion": "turns NO₂ groups"}, {"frequency_cm-1": 858, "symmetry": "A1 (∥ c)", "relative_intensity": 2, "raman_active": true, "kinetic_energy": "O 80%, N 20%", "motion": "bends NO₂ groups"}, {"frequency_cm-1": 1240, "symmetry": "B2 (∥ b)", "relative_intensity": 100, "raman_active": true, "kinetic_energy": "N 64%, O 36%", "motion": "stretches N–O antisymmetrically"}, {"frequency_cm-1": 1317, "symmetry": "A1 (∥ c)", "relative_intensity": 3, "raman_active": true, "kinetic_energy": "N 52%, O 48%", "motion": "stretches N–O symmetrically"}]}, "ground_state": {"method": "r²SCAN+rVV10", "program": "dft", "energy_above_hull_meV_per_atom": 103, "magnetic_order": "none"}, "notes_on_the_results": {"notes": ["By symmetry, the optical modes are A2, seen in Raman spectra alone; and 3A1 + 2B1 + 3B2, seen in both Raman and infrared spectra.", "The Born charges, as means over directions and each element's atoms, are 1.16 for Ag, 1.16 for N and −1.16 for O. A line's dipole needn't follow from the mean Born charges, since their principal values run from −0.29 to 3.21 for N and from −2.46 to −0.41 for O.", "The polar mode at 29 cm⁻¹ is so soft that a small error in the forces would move it far.", "In this method a strain lowers the structure's energy, so it is mechanically unstable, and these values are for it undistorted.", "The remaining notes are on the crystal's structure and ground state.", "Its volume ends 9% smaller and its cell's a ends 10% shorter than in the measured structure from which it began, which is beyond the usual error.", "The crystal's strongest bonds, judged by their lengths, formed chains before its relaxation, and now form a three-dimensional network."]}, "run_times": {"this_property": ["r²SCAN+rVV10 finite-difference Γ-point phonons with their ground state (4 atoms, 288 k-points): 20 s on 16 vCPUs (AMD EPYC).", "r²SCAN DFPT permittivity and Born charges with their ground state (4 atoms, 288 k-points, further k-points of its own for the field's response): 52 s on 4 vCPUs (Intel Xeon).", "Together these used 8.8 vCPU-minutes."]}}